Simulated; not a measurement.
{"formula": "Ga3AlAs4", "space_group": "P-43m", "property": "core-level shift in X-ray photoemission", "of": {"line": "Al 2p", "reference": "aluminium, in space group 225"}, "method": {"name": "r²SCAN without spin–orbit coupling, with a core electron taken out of one atom in a supercell of 32 atoms, and the valence electrons relaxed (ΔSCF). Our own script subtracts the reference crystal's result", "program": "VASP 6.6.1, with our DFT code and pydefect 0.10.1 for a charged supercell's images", "known_error": "In our tests on 31 lines of mostly covalent crystals with a gap and no oxygen or halogen, it missed the measured shifts by 0.3 eV on average, usually too high, and by about 0.9 in diamond, AlN and ZnS, while in ionic oxides most shifts were about 1 eV too high."}, "notes": ["The hole leaves the supercell charged. The screening part includes a correction of +0.22 eV for its periodic images, with the electrons' permittivity of 10.6 that our DFT code gives in r²SCAN.", "Counted from the valence band's top, as the known error's measurements of such crystals are too, a shift tells as much of that top as of the atom's charge. Counted from the Fermi level, as most spectra are, the line would lie higher by up to that top's real distance from the conduction band. The top is r²SCAN's, whose error differs between kinds of state, so a small shift between two crystals with unlike tops may be the functional's.", "A positive shift is a higher binding energy than the reference's. The initial-state part is from the level's depth in the ground state, and the screening part is positive where the hole is screened less well than in the reference. Satellites, vibrations and surfaces are left out.", "The level's depth is from the crystal's own cell, and the screening part from two runs of the supercell with the same settings, with the hole and without. There the hole's atom is a species of its own, and the others may have softer PAW files.", "The reference was calculated at its measured structure.", "The remaining notes are on the crystal's structure and ground state.", "The gap in r²SCAN is typically 20 to 30% too narrow, by our tests."], "structure": {"cell": {"a": 5.671}, "sites": [["Ga", "3c", 0, 0.5, 0.5], ["Al", "1a", 0, 0, 0], ["As", "4e", 0.2498, 0.2498, 0.2498]], "relaxed_in": "r²SCAN", "starting_structure": "an ordered model of a disordered alloy, made by putting other elements into a structure from the Materials Project or the Crystallography Open Database and relaxing it with the learned potential PET-OMat"}, "values": {"binding_energy_from_the_valence_band_top_eV": 72.81, "binding_energy_shift_eV": 0.11, "initial_state_part_eV": -0.46, "screening_part_eV": 0.57, "counted_from": "the valence band's top", "reference_counted_from": "the Fermi level"}, "ground_state": {"method": "r²SCAN", "program": "our DFT code", "energy_above_hull_meV_per_atom": 3, "magnetic_order": "none"}, "run_times": {"this_property": ["Our DFT code, r²SCAN DFPT permittivity and Born charges with their ground state (8 atoms, 5×5×5 k-mesh, 8×8×8 k-mesh for the density and further k-points of its own for the field's response): 52 s on 4 vCPUs (AMD EPYC).", "pydefect, image-charge correction: 2 s on 4 vCPUs (AMD EPYC).", "Its runs, timed or not, include those on its reference."]}}